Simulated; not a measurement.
{"formula": "MgPt2Zn2", "space_group": "P4/mbm", "property": "Bader charges", "method": {"name": "r²SCAN, with Bader's analysis of the density", "program": "our DFT code", "known_error": "In our tests on over 100 crystals, our DFT code's and VASP's mean charges of an element differed by 0.01 e in the median, and by about 0.3 e at most, in perchlorates, where our DFT code's match a calculation with all the electrons."}, "notes": ["A Bader charge is not an oxidation state: in a salt it's usually smaller, and in an alloy it also counts how the atoms share the space.", "Our own script averages the atoms' charges, and gives any maximum of the density on a bond between two like atoms of a non-metal or metalloid to those atoms.", "Electrons between the atoms, as in an electride, count as an atom's unless the density has a maximum there.", "The values leave out spin–orbit coupling."], "structure": {"cell": {"a": 7.307, "c": 2.863}, "sites": [["Mg", "2a", 0, 0, 0], ["Pt", "4h", 0.1753, 0.6753, 0.5], ["Zn", "4g", 0.3772, 0.8772, 0]], "relaxed_in": "r²SCAN", "starting_structure": "a calculated one from the Open Quantum Materials Database"}, "values": {"mean_charges_e": {"Mg": 1.6, "Pt": -1.24, "Zn": 0.44}, "mean_basin_volumes_Å3": {"Mg": 6.2, "Pt": 23.7, "Zn": 11.4}}, "ground_state": {"method": "r²SCAN", "program": "our DFT code", "energy_above_hull_meV_per_atom": 25, "magnetic_order": "none"}, "run_times": {"this_property": ["Our DFT code, r²SCAN single point with Bader charges (10 atoms, 550 k-points): 29 s on 4 vCPUs (AMD EPYC)."]}}